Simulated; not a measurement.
{"formula": "C12H14O16Zn3", "space_group": "P-1", "property": "surface energy and band edges", "of": {"face": "(1 0 0)", "termination": "ZnO, with H at 0.23 Å beneath it as cut"}, "method": {"name": "r²SCAN+rVV10 on a slab, with HSE06 for the band edges that are marked so", "program": "dft", "known_error": "In our tests on ten faces, ionisation energies were on average 0.4 eV off in HSE06 and 0.8 in r²SCAN, and up to 1.1 and 1.7 too low (MgO), and seven faces' affinities 0.3 and 0.4 eV off on average, and up to 0.9 and 1.2; the surface energy is untested."}, "notes": ["The band edges are the crystal's own, and leave out the face's states in the gap.", "Layers, chains or molecules can stay where the learned potential left them, with forces under the limit, so the outer atoms' moves are unsure.", "The cut breaks 5.9 Zn–O (1.94 to 2.00 Å) bonds per nm², for the two new faces together.", "The slab is bare and stoichiometric. A learned potential (PET-OMat) chose its cut and starting positions, from which r²SCAN+rVV10 relaxed it, with its middle held. A reconstruction may have been missed.", "The remaining notes are on the crystal's structure and ground state.", "The gap in r²SCAN+rVV10 is typically 20 to 30% too narrow, by our tests."], "caution": "Some of these results are doubtful; see the notes after them.", "structure": {"cell": {"a": 6.369, "b": 6.989, "c": 9.673, "alpha": 84.36, "beta": 77.54, "gamma": 79.83}, "sites": [["Zn", "1a", 0, 0, 0], ["Zn", "2i", 0.4464, 0.7684, 0.3392], ["H", "2i", 0.0639, 0.4574, 0.7357], ["H", "2i", 0.1169, 0.408, 0.3618], ["H", "2i", 0.2093, 0.5092, 0.056], ["H", "2i", 0.2124, 0.7672, 0.8141], ["H", "2i", 0.2748, 0.0504, 0.6134], ["H", "2i", 0.3338, 0.1841, 0.4793], ["H", "2i", 0.4071, 0.3389, 0.1186], ["C", "2i", 0.0076, 0.6058, 0.6964], ["C", "2i", 0.0832, 0.2657, 0.1785], ["C", "2i", 0.1734, 0.0573, 0.2294], ["C", "2i", 0.1972, 0.6792, 0.5956], ["C", "2i", 0.2617, 0.353, 0.073], ["C", "2i", 0.3304, 0.2684, 0.9289], ["O", "2i", 0.0898, 0.7441, 0.8939], ["O", "2i", 0.133, 0.9148, 0.177], ["O", "2i", 0.2516, 0.6178, 0.4719], ["O", "2i", 0.2839, 0.1089, 0.9049], ["O", "2i", 0.2951, 0.7971, 0.6381], ["O", "2i", 0.2917, 0.0408, 0.3215], ["O", "2i", 0.3022, 0.1833, 0.5825], ["O", "2i", 0.4416, 0.3691, 0.8333]], "relaxed_in": "r²SCAN+rVV10", "starting_structure": "a measured one from the Crystallography Open Database", "slab": {"atoms": 135, "thickness_A": 18.4, "surface_cell": {"a": 6.99, "b": 9.67, "gamma": 84.4}}}, "values": {"surface_energy_J_per_m2": 0.49, "ionisation_energy_eV": 7.03, "electron_affinity_eV": 1.95, "ionisation_energy_hse06_eV": 7.97, "electron_affinity_hse06_eV": 1.45, "gap_at_face_eV": 4.76, "filled_surface_states_above_valence_top_eV": 0.31, "tensile_surface_stress_averaged_over_directions_N_per_m": 0.1, "outer_atoms_move_out_from_slab_middle_A": {"O": -0.11, "Zn": -0.59}}, "ground_state": {"method": "r²SCAN+rVV10", "program": "dft", "energy_above_hull_meV_per_atom": 123, "magnetic_order": "none"}, "notes_on_the_results": {"notes": ["Relaxing moves Zn atoms by up to 2.4 Å, so the values are of a face that has rearranged, and may no longer end as it was cut.", "The remaining notes are on the crystal's structure and ground state.", "Its volume ends 6% smaller than in the measured structure from which it began. The calculation leaves out thermal and zero-point expansion."]}, "run_times": {"this_property": ["The learned potential PET-OMat, first guess at the structure, which DFT may not use (45 atoms): 19 s on 4 vCPUs (Intel Xeon).", "The learned potential PET-OMat, screening and relaxations of candidate slabs, 5 runs: from 4.0 min (at most 128 atoms, 1 face) to 17 min (at most 200 atoms, 7 faces) on 16 vCPUs, summing to 48 min.", "r²SCAN+rVV10 relaxation in a fixed cell, 6 runs (cell with vacuum): from 36 s (135 atoms, 6 k-points, 8 steps) to 1.7 min (135 atoms, 6 k-points, 14 steps) on 16 vCPUs, summing to 6.0 min.", "r²SCAN+rVV10 single point, 11 runs: from 8 s (45 atoms, 36 k-points) to 43 s (135 atoms, 12 k-points, cell with vacuum) on 16 vCPUs, summing to 3.5 min.", "r²SCAN+rVV10 single point with band energies, 5 runs: from 5 s (45 atoms, 18 k-points, bands at 1 k-point) to 70 s (135 atoms, 6 k-points, bands at 17 k-points, cell with vacuum) on 16 vCPUs (AMD EPYC), summing to 3.2 min.", "HSE06 single point with band energies (45 atoms, 18 k-points, bands at 7 k-points): 28 s on 16 vCPUs (AMD EPYC).", "HSE06 single point, 2 runs (90 atoms, 4 k-points, cell with vacuum): 59 to 61 s each on 16 vCPUs.", "Together these used 17 vCPU-hours.", "These runs were for 3 cuts of its faces together."]}}